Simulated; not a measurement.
{"formula": "Sc4Pd3Ga", "space_group": "R-3m", "property": "electric field gradients and quadrupole couplings", "method": {"name": "r²SCAN", "program": "our DFT code", "known_error": "In our tests on 74 crystals, 83 quadrupole couplings of various elements lay typically 10% from the measured ones, and within 25% four times in five, though small ones can be far off."}, "notes": ["The gradients are for atoms at rest. Vzz is the tensor's principal value of largest size. A coupling is the size of eQVzz/h, for the isotope's tabulated quadrupole moment Q (Stone, IAEA, INDC(NDS)-0833, 2021). A site's number counts its element's sites in the structure's order."], "caution": "Some of these results are doubtful; see the notes after them.", "values": {"sites": {"Sc1": {"Vzz_1e21_V_per_m2": -0.17, "asymmetry": 0.0, "isotope": "45Sc", "quadrupole_coupling_size_MHz": 0.878, "highest_NQR_line_MHz": 0.188}, "Sc2": {"Vzz_1e21_V_per_m2": -0.05, "asymmetry": 0.0, "isotope": "45Sc", "quadrupole_coupling_size_MHz": 0.264, "highest_NQR_line_MHz": 0.057}, "Pd1": {"Vzz_1e21_V_per_m2": null}, "Pd2": {"Vzz_1e21_V_per_m2": 0.19, "asymmetry": 0.0, "isotope": "105Pd", "quadrupole_coupling_size_MHz": 2.95, "highest_NQR_line_MHz": 0.886}, "Ga": {"Vzz_1e21_V_per_m2": -1.43, "asymmetry": 0.0, "Vzz_axis": "along c (towards a neighbouring Sc)", "isotope": "69Ga", "quadrupole_coupling_size_MHz": 5.91, "highest_NQR_line_MHz": 2.95}}}, "structure": {"cell": {"a": 4.678, "c": 22.955}, "sites": [["Sc", "6c", 0, 0, 0.1224], ["Sc", "6c", 0, 0, 0.3732], ["Pd", "3a", 0, 0, 0], ["Pd", "6c", 0, 0, 0.2458], ["Ga", "3b", 0, 0, 0.5]], "relaxed_in": "r²SCAN", "starting_structure": "a calculated one from the Alexandria database"}, "ground_state": {"method": "r²SCAN", "program": "our DFT code", "energy_above_hull_meV_per_atom": 1, "magnetic_order": "none"}, "notes_on_the_results": {"notes": ["In 10²¹ V/m², Vzz comes out as −0.06 (asymmetry 0.00) at Pd1. That isn't given as a value, since it changes much with the k-points.", "By Löwdin's projections, Ga's p orbital along the axis of Vzz holds 1.01 electrons, and the two across it 0.97 each on average. These counts move charge from anions to cations, so they compare only between sites with like neighbours, and to about 0.03 electron. In our tests an imbalance of under 0.2 electron followed the gradient poorly.", "The gradient at Pd2 is what is left of large parts that cancel. In our repeats of gradients over 0.3 × 10²¹ V/m² that passed our other checks, our DFT code's and VASP's sizes differed by over a quarter at 3 of 36 sites of Pd and 12 of 55 of Pt.", "At Sc1, Sc2 and Pd2, a coarser mesh of k-points may change the gradient by up to a quarter, or by 0.04 × 10²¹ V/m² where it is small."]}, "run_times": {"this_property": ["Our DFT code, r²SCAN single point with electric field gradients (8 atoms, 2,916 k-points): 16 s on 16 vCPUs (AMD EPYC).", "Our DFT code, r²SCAN single point with electric field gradients (8 atoms, 1,372 k-points): 26 s on 4 vCPUs (AMD EPYC).", "Our DFT code, r²SCAN single point (8 atoms, 784 k-points): 25 s on 4 vCPUs (AMD EPYC).", "Together these used 7.7 vCPU-minutes."]}}